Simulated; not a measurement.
{"material": "amorphous Si₁₅Se₈₅", "family": "infrared chalcogenide glasses", "design": {"base": "Se", "second": "Si", "second_percent": 15, "third": null, "third_percent": 0, "fourth": null, "fourth_percent": 0}, "nominal_atomic_percent": {"Se": 85.0, "Si": 15.0}, "method": "One cell of this glass, which learned potentials quenched from the melt and DFT then relaxed. One cell's values scatter about the glass's. The melts were cooled under a load, which was chosen to bring six trial glasses near their measured densities. So fast a quench leaves more disorder than a real glass has, and the composition may really crystallise or unmix. VASP then calculated the cells in r²SCAN+rVV10 at one k-point, without spin. A cell counts as relaxed if no force is over 0.15 eV/Å. A learned potential proposes how the ions follow a strain or a field, and directions in which it slides are pinned. That can leave one cell's modulus a fifth too high. The moduli are Voigt's averages, an upper bound. Neighbours are counted within 0.4 Å of the sum of their covalent radii but not across four-membered rings, and their means are over the atoms. The mean bond length averages each kind of bond's median. The formation energy is from the elements' crystals and molecules, whose runs had their own cutoff and k-meshes, with no correction. The electrons' responses are plain r²SCAN's. The spectrum is of independent electrons on a finer mesh, with the empty bands raised by HSE06's shift. Tauc's line is fitted where α is 100,000 to 400,000 per cm. The index is at 1550 nm, from that spectrum alone. The index leaves out the defects' absorption, below the Tauc gap or under 0.25 eV in r²SCAN. A nearly gapless cell's index can be a fifth from the others'.", "check_against_measurements": {"summary": "Against measurements on chalcogenide films and glasses, this method's mean error, and its root-mean-square error in a change, were: density 3% low and 4% (32 cases, and 1 with no value); Young's modulus 14% low and 20% (32 cases); index 7% high and 11% (18 cases); dielectric constant κ 4% high and 24% (8 cases, and 2 with no value); Tauc gap 22% low and 29% (27 cases). Over amorphous materials of all sorts, they were 1% high and 2% for 50 bond lengths, and 1% high and 13% for 53 coordination numbers. Between like materials the Tauc gap did no better than predicting no change. There were too few cases to judge dielectric constant κ. No formation energy or thermal conductivity was compared.", "properties": {"density": {"bar": "met", "least_change_taken_as_resolved": "10%"}, "Young's modulus": {"bar": "missed, with an error in a change of 20%, against a bar of 13% and 44% for predicting no change", "least_change_taken_as_resolved": "22%"}, "refractive index": {"bar": "missed, with an error in a change of 11%, against a bar of 3.5% and 22% for predicting no change", "least_change_taken_as_resolved": "13%"}, "mean bond length": {"bar": "missed, with an error in a change of 2.7% among films, against a bar of 2% and 22% for predicting no change", "least_change_taken_as_resolved": "4%"}, "mean coordination number": {"bar": "missed, with an error in a change of 13% (15% among films), against a bar of 10% and 69% for predicting no change", "least_change_taken_as_resolved": "17%"}}, "failed": {"Tauc gap, between like materials": "an error in a change of 29%, against a bar of 9% and 24% for predicting no change"}}, "atoms_in_the_cell": {"Se": 85, "Si": 15}, "density_g_per_cm3": 3.797, "youngs_modulus_gpa": 11.401, "mean_coordination": 2.3, "mean_bond_length_angstrom": 2.322, "formation_energy_ev_per_atom": -0.135, "bulk_modulus_gpa": 9.421, "shear_modulus_gpa": 4.391, "failures": [], "structure_from_the_learned_potential": {"cubic_cell_side_angstrom": 14.511, "positions_angstrom": {"Se": [[11.011, 3.008, 7.201], [7.767, 3.443, 0.354], [8.239, 8.509, 2.508], [11.343, 6.909, 10.068], [12.593, 5.292, 2.483], [1.752, 1.078, 0.134], [6.84, 6.611, 5.216], [5.255, 10.4, 12.286], [5.667, 12.095, 5.302], [11.815, 13.631, 5.452], [6.366, 9.79, 5.369], [2.973, 6.018, 5.856], [10.457, 5.675, 5.016], [11.308, 11.928, 11.568], [8.19, 13.292, 10.713], [9.528, 3.559, 5.467], [2.199, 2.592, 7.727], [11.144, 4.741, 10.852], [4.314, 4.606, 1.495], [13.98, 4.909, 6.25], [8.375, 6.524, 12.862], [10.522, 10.238, 0.194], [5.672, 3.877, 7.385], [12.926, 12.67, 3.588], [1.757, 2.984, 4.234], [9.108, 11.547, 3.753], [4.134, 2.576, 4.391], [1.348, 8.918, 12.074], [3.435, 10.576, 6.963], [4.657, 4.487, 13.726], [9.992, 0.144, 2.346], [2.655, 11.91, 10.32], [2.105, 2.846, 11.398], [5.433, 1.191, 11.517], [13.866, 11.777, 8.775], [8.238, 0.366, 5.512], [8.597, 11.748, 7.592], [11.234, 14.364, 8.704], [6.495, 7.044, 1.816], [8.547, 10.56, 13.473], [13.463, 9.873, 5.395], [0.494, 7.312, 3.197], [2.069, 12.36, 6.665], [10.018, 8.858, 6.199], [11.39, 8.249, 12.111], [8.332, 2.026, 9.299], [3.504, 9.273, 2.715], [1.779, 5.928, 9.482], [4.143, 11.481, 2.371], [7.157, 11.69, 0.492], [0.66, 8.22, 5.446], [1.868, 14.021, 1.877], [14.087, 0.013, 11.076], [4.991, 11.242, 10.155], [10.148, 8.119, 1.185], [12.877, 13.706, 0.061], [14.08, 6.267, 13.648], [13.47, 1.696, 2.468], [14.367, 10.696, 12.536], [12.906, 3.338, 9.931], [5.122, 3.878, 9.678], [12.079, 8.986, 3.7], [8.48, 6.213, 8.309], [13.014, 2.683, 6.084], [4.881, 8.042, 12.14], [4.685, 2.317, 2.183], [5.63, 14.285, 8.024], [5.099, 13.967, 13.066], [5.126, 7.604, 8.41], [13.406, 2.847, 13.399], [10.577, 1.155, 12.203], [8.946, 4.704, 1.896], [6.995, 13.966, 0.028], [11.059, 3.537, 1.99], [8.529, 4.19, 12.758], [1.401, 7.766, 14.076], [2.446, 4.661, 12.857], [2.657, 12.141, 0.685], [4.739, 8.284, 0.924], [14.438, 5.003, 1.059], [13.838, 9.019, 2.127], [1.913, 9.071, 8.175], [6.858, 7.211, 11.202], [12.869, 9.639, 9.109], [2.32, 13.565, 8.802]], "Si": [[7.141, 13.23, 6.69], [12.688, 1.75, 11.558], [9.779, 13.621, 4.382], [14.004, 1.167, 0.298], [8.513, 10.489, 5.688], [2.824, 3.886, 9.499], [6.834, 0.393, 9.875], [12.556, 10.021, 11.321], [9.674, 0.453, 10.241], [8.908, 6.859, 6.162], [12.557, 13.122, 10.076], [1.602, 4.181, 6.174], [6.409, 6.023, 7.382], [2.975, 7.064, 7.921], [12.246, 14.294, 2.167]]}}, "structure_relaxed_by_dft": {"cubic_cell_side_angstrom": 14.612, "positions_angstrom": {"Se": [[11.17, 2.858, 7.155], [7.993, 3.738, 0.201], [8.294, 8.624, 2.511], [11.607, 6.903, 9.99], [12.742, 5.332, 2.564], [1.704, 0.861, 0.005], [6.889, 6.675, 5.294], [5.116, 10.547, 12.446], [5.822, 12.263, 5.254], [11.929, 13.78, 5.538], [6.41, 9.944, 5.391], [2.92, 6.05, 5.947], [10.514, 5.732, 5.173], [11.376, 11.921, 11.639], [8.251, 13.419, 10.882], [9.626, 3.577, 5.555], [2.185, 2.621, 7.827], [11.207, 4.69, 10.38], [4.375, 4.612, 1.471], [14.05, 4.84, 6.2], [8.237, 7.111, 13.054], [10.566, 10.186, 0.087], [5.661, 3.925, 7.449], [13.006, 12.792, 3.673], [1.813, 2.975, 4.312], [9.273, 11.648, 3.874], [4.2, 2.518, 4.338], [1.343, 8.921, 12.123], [3.456, 10.578, 7.137], [4.776, 4.568, 13.813], [10.066, 0.204, 2.477], [2.615, 12.06, 10.362], [2.126, 2.916, 11.534], [5.491, 1.207, 11.643], [13.97, 11.881, 8.855], [8.338, 0.371, 5.674], [8.631, 11.798, 7.704], [11.289, 14.423, 8.825], [6.585, 7.094, 1.923], [8.586, 10.572, 13.508], [13.511, 9.966, 5.367], [0.487, 7.398, 3.241], [2.078, 12.323, 6.693], [10.053, 8.902, 6.244], [11.532, 8.203, 12.078], [8.377, 2.006, 9.351], [3.546, 9.251, 2.614], [1.77, 5.946, 9.593], [4.265, 11.449, 2.305], [7.275, 11.76, 0.483], [0.568, 8.298, 5.497], [1.886, 13.934, 1.772], [14.136, 14.569, 11.222], [5.016, 11.538, 10.367], [10.136, 8.089, 1.139], [12.806, 13.766, 0.099], [14.09, 6.299, 13.796], [13.628, 1.65, 2.445], [14.469, 10.714, 12.561], [13.102, 3.253, 9.969], [5.126, 3.91, 9.744], [12.156, 9.063, 3.67], [8.444, 6.286, 8.432], [13.136, 2.606, 5.944], [4.703, 8.216, 12.108], [4.584, 2.279, 2.103], [5.671, 14.282, 8.164], [5.186, 14.144, 13.28], [5.09, 7.655, 8.449], [13.546, 2.805, 13.522], [10.642, 1.259, 12.278], [9.074, 4.709, 2.04], [7.146, 14.034, 0.046], [11.168, 3.593, 2.15], [8.894, 4.861, 12.956], [1.33, 7.788, 14.14], [2.58, 4.787, 12.918], [2.889, 12.158, 0.541], [4.81, 8.215, 0.897], [14.541, 5.011, 1.081], [13.944, 9.076, 2.12], [1.925, 9.105, 8.351], [6.751, 7.47, 11.258], [12.922, 9.768, 9.091], [2.278, 13.654, 8.778]], "Si": [[7.21, 13.31, 6.784], [12.785, 1.751, 11.67], [9.873, 13.75, 4.501], [14.066, 1.054, 0.276], [8.574, 10.581, 5.776], [2.817, 3.912, 9.595], [6.878, 0.382, 9.992], [12.668, 10.031, 11.339], [9.735, 0.47, 10.346], [8.932, 6.912, 6.293], [12.622, 13.175, 10.191], [1.601, 4.179, 6.233], [6.397, 6.077, 7.45], [2.935, 7.086, 8.008], [12.311, 14.401, 2.232]]}}, "run_times": ["melt and quench on a learned NEP in LAMMPS, and an anneal on PET-MAD-S 1.6, 6 runs (100 atoms): 1,181 to 1,226 s each on 4 vCPUs (AMD EPYC).", "r²SCAN+rVV10 relaxation in VASP, 6 runs (100 atoms): 349 to 1,732 s each on 16 vCPUs (AMD EPYC, Intel Xeon).", "r²SCAN response to a field in VASP, 3 runs (100 atoms): 1,344 to 3,631 s each on 16 vCPUs (AMD EPYC, Intel Xeon).", "r²SCAN+rVV10 force constants in VASP, 3 runs (100 atoms): 636 to 708 s each on 16 vCPUs (AMD EPYC).", "r²SCAN+rVV10 elastic constants in VASP, 5 runs (100 atoms): 890 to 1,360 s each on 16 vCPUs (AMD EPYC, Intel Xeon).", "HSE06 levels in VASP, 4 runs (100 atoms): 193 to 267 s each on 16 vCPUs (AMD EPYC, Intel Xeon).", "r²SCAN optical spectrum in VASP, 4 runs (100 atoms): 373 to 891 s each on 16 vCPUs (AMD EPYC, Intel Xeon).", "r²SCAN response to a field in VASP, with no result: 6,404 s on 16 vCPUs (AMD EPYC).", "r²SCAN+rVV10 elastic constants in VASP, with no result: 1,311 s on 16 vCPUs (AMD EPYC)."]}